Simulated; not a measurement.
{"formula": "CaSc2O4", "space_group": "Cmcm", "property": "point defect", "of": {"defect": "Sc on Ca's site"}, "method": {"name": "r²SCAN supercell at one k-point, searched from several starting structures in PBEsol, relaxed in VASP, given its energies by single points in our DFT code, corrected for its size, and set against HSE06's band edges", "program": "VASP 6.6.1 for the supercells' structures, with our DFT code for their energies, our DFT code for the band edges and the permittivity, and pydefect 0.10.1 for the correction", "known_error": "This sort of defect wasn't checked systematically, but donors' levels deeper than 0.1 eV were 0.4 eV from measured ones on average, and anion vacancies' 0.6 eV; formation energies were 0.5 eV off for Schottky and Frenkel pairs, nearly all in halides, and a like calculation of neutral oxygen vacancies was 0.8 eV off. All those tests but the oxygen vacancies' had VASP's energies for the supercells, and not our DFT code's. The cells weren't relaxed again in our DFT code, which would usually change the energies only slightly."}, "notes": ["Charges from +1 to −1 were calculated, in a supercell of 98 atoms whose images lie 10.3 Å apart. There, at one mean-value k-point, away from Γ, VASP relaxed ten defect structures with PBEsol, and then, with r²SCAN, the best at each charge that the defect held. A relaxation stops, often at its first step in the second functional, once it is predicted to gain under 4 meV more in the first or 8 meV in the second, and that gain is counted. One that runs out of steps may have up to 50 meV left. The size correction (after Kumagai and Oba) uses a static permittivity of 18 to 23 by axis.", "The remaining notes are on the crystal's structure and ground state.", "The gap in r²SCAN is typically 20 to 30% too narrow, by our tests."], "caution": "Some of these results are doubtful; see the notes after them.", "values": {"host_band_gap_eV": 4.49, "stable_charges": [1, 0], "further_charges_may_be_stable": true, "transition_levels": [{"charges": "+1/0", "above_valence_band_eV": 4.46, "below_conduction_band_eV": 0.03, "kind": "shallow donor"}], "formation_energy_with_fermi_level_at_valence_band_top_eV": {"+1": -3.8, "0": 0.65}, "formation_energy_with_fermi_level_in_mid_gap_eV": -1.56, "growth_for_these_energies": {"favours_the_defect": "most", "chemical_potentials_from_elements_at_0_K_eV": {"Sc": 0.0, "Ca": -0.01}, "in_equilibrium_with": ["elemental Sc", "solid Sc₂O₃ from the Materials Project"]}, "opposite_growth": {"chemical_potentials_from_elements_at_0_K_eV": {"Sc": -8.0, "Ca": -5.34}, "in_equilibrium_with": ["O₂ gas at 1000 K and 1 bar", "solid CaO from the Materials Project"], "adds_to_formation_energy_eV": 2.67}}, "structure": {"cell": {"a": 3.111, "b": 10.277, "c": 10.363}, "sites": [["Ca", "4c", 0, 0.1121, 0.25], ["Sc", "8f", 0, 0.3663, 0.0724], ["O", "4a", 0, 0, 0], ["O", "4c", 0, 0.4505, 0.25], ["O", "8f", 0, 0.2657, 0.61]], "relaxed_in": "r²SCAN", "starting_structure": "a calculated one from the Alexandria database"}, "ground_state": {"method": "r²SCAN", "program": "our DFT code", "energy_above_hull_meV_per_atom": 16, "magnetic_order": "none"}, "notes_on_the_results": {"notes": ["Aligned by the mean electrostatic potential, HSE06's valence-band top lies 0.70 eV below r²SCAN's, and its conduction-band bottom 0.46 eV above r²SCAN's, whose gap is 3.32 eV with the supercell's settings. Unless it is said below, a deep level stays put while those edges move, so its depth changes by that edge's shift.", "The formation energies and levels are from single points in our DFT code with r²SCAN, at the same k-point, on the structures that VASP relaxed: the perfect cell's and the defect's at a charge of +1. The elements' energies are our DFT code's too, as the chemical potentials are. The structures, the spins, the orbitals that decide which states count and the band masses are VASP's. So are r²SCAN's own gap and band edges above.", "The level (+1/0) is shallow: no deeper state of its electron was found by a search that began in PBEsol, and a hydrogen-like model with a calculated band mass of 0.88 free-electron masses binds it by roughly 0.029 eV.", "At a charge of +1, it has 6 O at 2.07 to 2.36 Å, where Ca had 6 O at 2.28 to 2.47 Å.", "Where Sc has a partly filled d or f shell, its levels are less sure, since r²SCAN misplaces such a shell. At a charge of −1 the extra electrons spread widely from each of the search's usual starting structures that settled in PBEsol, whose conduction band lies too low. So four distorted starting structures were relaxed again at a k-point where that band lies 0.37 eV higher. None gave a settled structure with those electrons localised in the gap. A DX centre isn't ruled out.", "O₂ is taken as no richer than at 1000 K and 1 bar, and all else is at 0 K. With the Fermi level less than 3.80 eV above the valence-band top its energy is below zero, so it would form until it had pushed the Fermi level back.", "Only the nearest neighbours are listed, so longer bonds may be left out. HSE06 often makes so wide a gap too narrow, by a few tenths of an eV or, in the widest, by over 2 eV, so levels may lie further from one edge or both than is given, and one just inside the true gap may be missed. The edges' error also passes into the formation energies of charged states, and of those with a shallow or localised carrier.", "The remaining notes are on the crystal's structure and ground state.", "The crystal lies 16 meV per atom above another structure of this formula, a measured one (COD 1528585) in space group Pnma."]}, "run_times": {"this_property": ["Our DFT code, r²SCAN single point (14 atoms, 80 k-points): 13 s on 4 vCPUs (AMD EPYC).", "Our DFT code, HSE06 single point (14 atoms, 48 k-points): 42 s on 16 vCPUs (AMD EPYC).", "Our DFT code, r²SCAN single point with band energies (14 atoms, 108 k-points, bands at 4 k-points): 12 s on 4 vCPUs (AMD EPYC).", "Our DFT code, r²SCAN DFPT Γ-point phonons, permittivity and Born charges with their ground state (14 atoms, 80 k-points, further k-points of its own for the field's response): 26 s on 16 vCPUs (AMD EPYC).", "pydefect, finite-size charge corrections, 13 runs: 2 to 3 s each on 4 vCPUs (AMD EPYC), summing to 34 s.", "Our DFT code, r²SCAN single point, 2 runs (98 atoms, 1 k-point): 1.8 min (charged cell) and 2.0 min on 4 vCPUs (Intel Xeon).", "Its runs, timed or not, include those on the perfect crystal, and any on an element, but not those behind its hull of competing phases."]}}